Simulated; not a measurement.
{"formula": "Cu2Cr3SnS8", "space_group": "R-3m", "property": "Mössbauer parameters", "of": {"nucleus": "119Sn"}, "method": {"name": "r²SCAN", "program": "dft", "known_error": "In our tests its isomer shifts missed 27 measured ones by 0.12 mm/s on average, and its splittings were typically a quarter off, and too large for tin(II)."}, "notes": ["The parameters are for atoms at rest. Velocities are for the γ ray of 23.87 keV. The splitting has the sign of eQVzz, for the excited level's tabulated quadrupole moment Q of −132 mb (Stone, IAEA, INDC(NDS)-0833, 2021).", "The hyperfine field rests on the calculated magnetic order, leaves out its orbital and dipolar parts, and isn't given as a value. At Sb in Pd₂MnSb it was 15% too large (Phys. Rev. C 13, OSTI 7362589).", "The isomer shift is against CaSnO₃ or SnO₂, from the density at the nucleus by a straight line that is fitted to the measured shifts of 27 sites. How well it ranks similar crystals hasn't been tested.", "Spin–orbit coupling is left out, which can move the gradients at and beside Sn. In our tests it moved some heavy elements' by next to nothing, and Bi's in Bi₂Se₃ by over half.", "The gradients are those of the magnetic state, whose order, uneven filling of the orbitals or slight distortion can give a site a gradient or an asymmetry that the structure's symmetry forbids.", "The remaining notes are on the crystal's structure and ground state.", "Without a U, r²SCAN can turn an insulating sulfide or selenide with moments into a metal, as r²SCAN did GaV₄S₈ in our tests, though most such metals had no gap in HSE06 either.", "r²SCAN can give a metal moments that are too large, or that the real one lacks, and can choose the wrong order."], "structure": {"cell": {"a": 7.039, "c": 17.609}, "sites": [["Cu", "6c", 0, 0, 0.3709], ["Cr", "9d", 0.5, 0, 0.5], ["Sn", "3a", 0, 0, 0], ["S", "6c", 0, 0, 0.2415], ["S", "18h", 0.162, 0.838, 0.0904]], "relaxed_in": "r²SCAN", "starting_structure": "a guess, made by putting other elements into another crystal's structure, and relaxing or resizing it with learned potentials"}, "values": {"sites": {"Sn": {"isomer_shift_mm_per_s": 1.35, "quadrupole_splitting_mm_per_s": 0.06, "Vzz_1e21_V_per_m2": -0.76, "asymmetry": 0, "Vzz_axis": "along c", "contact_hyperfine_field_T": null}}}, "ground_state": {"method": "r²SCAN", "program": "dft", "energy_above_hull_meV_per_atom": 6, "magnetic_order": "antiferromagnetic"}, "notes_on_the_results": {"notes": ["At Sn the calculation gives a contact hyperfine field of zero.", "By Löwdin's projections, Sn's valence shell holds 1.21 s and 1.97 p electrons, of which the p orbital along the axis of Vzz holds 0.66 electrons, and the two across it 0.65 each on average. These counts move charge from anions to cations, so they compare only between sites with like neighbours, and to about 0.03 electron. In our tests an imbalance of under 0.2 electron followed the gradient poorly. In a few test crystals an s electron was worth about +3.6 mm/s of shift, and a p electron −0.4.", "The remaining notes are on the crystal's structure and ground state.", "The ground state's Fermi level lies about 0.3 eV below a gap of about 0.7 eV, with 2 holes between them for every 28 atoms."]}, "run_times": {"this_property": ["r²SCAN single point with electric field gradients, 2 runs (28 atoms, spin-polarised): 50 s (242 k-points) and 51 s (108 k-points) on 16 vCPUs (AMD EPYC).", "r²SCAN single point (28 atoms, 196 k-points, spin-polarised): 85 s on 16 vCPUs (AMD EPYC).", "Together these used 50 vCPU-minutes."]}}